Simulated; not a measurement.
{"formula": "Ta4Ni2N", "space_group": "Fd-3m", "property": "plasma frequency and Fermi velocity", "method": {"name": "r²SCAN", "program": "The DFT code and BoltzTraP2 26.3.1", "known_error": "In our tests on 28 metals, its plasma frequencies missed the measured ones by 13% in the median and were mostly too high, most of all in the magnets Fe and FeSn, at 1.7 and 2.6 times the measured."}, "notes": ["BoltzTraP2 interpolated the bands from 72 irreducible k-points. The sums over the Fermi surface are at 300 K, without spin–orbit coupling. The plasma frequency is Drude's, unscreened. All electrons are taken to have one mean free path λ, which isn't calculated. Correlations that make electrons heavier are left out."], "values": {"plasma_frequency_eV": 2.22, "rms_fermi_velocity_1e5_m_per_s": 2.06, "resistivity_times_mean_free_path_1e-16_ohm_m2": 22.8}, "structure": {"origin_choice": 2, "cell": {"a": 11.537}, "sites": [["Ta", "16c", 0, 0, 0], ["Ta", "48f", 0.441, 0.125, 0.125], ["Ni", "32e", 0.205, 0.205, 0.205], ["N", "16d", 0.5, 0.5, 0.5]], "relaxed_in": "r²SCAN", "starting_structure": "a calculated one from the Materials Project"}, "ground_state": {"method": "r²SCAN", "program": "dft", "energy_above_hull_meV_per_atom": 0, "magnetic_order": "none"}, "notes_on_the_results": {"notes": ["On their own k-mesh, these sums have 0.61 states per eV and atom at the Fermi level."]}, "run_times": {"this_property": ["r²SCAN single point with band energies, 5 runs (28 atoms, 5×5×5 k-mesh): from 12 s (bands at 16 k-points) to 99 s (bands at 320 k-points) on 16 vCPUs (AMD EPYC), summing to 4.1 min.", "BoltzTraP2, band interpolation and Boltzmann transport, 3 runs (28 atoms, 18 bands): from 3 s (16 irreducible k-points) to 4 s (72 irreducible k-points) on 4 vCPUs (Intel Xeon), summing to 11 s.", "Together these used 67 vCPU-minutes."]}}